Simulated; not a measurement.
{"formula": "MnScInTe3", "space_group": "Cmcm", "property": "magnetocrystalline anisotropy and orbital moments", "method": {"name": "r²SCAN with spin–orbit coupling, in the projected form, by second variation", "program": "dft", "known_error": "On insulators with first-row d³ or high-spin d⁵ ions in our tests, it missed the measured anisotropy by up to 0.35 meV per magnetic atom. On eight of those in the DFT code, second variation missed by up to 0.13 meV, which was half of that crystal's measured value, and gave the wrong sign for one with a tiny anisotropy. r²SCAN has no unique form for spins that can tilt. On 60 random magnets with small cells, in the DFT code but with older PAW data and coarser k-meshes, the spin–orbit part in its multicollinear form, which we trust less, differed from the projected form's by a median of 21%, and had the other sign for 6. In the projected form, second variation came within 10% of self-consistent runs for 56 of the 58 of those that had both."}, "notes": ["In the calculated order, spins are opposed in all of the Mn–Mn pairs at 4.20 Å and in none at 5.70 Å. The real crystal's pattern can be another.", "The anisotropy is for 0 K, and includes the dipolar energy. We haven't tested the orbital moments against measurements.", "The remaining notes are on the crystal's structure and ground state.", "A non-collinear magnetic order, of which none was calculated, may be lower.", "Without a U, the gap in r²SCAN+rVV10 of a compound with moments on an open d shell can be several times too narrow.", "r²SCAN+rVV10 can choose the wrong magnetic order, or give one to a crystal that really has none."], "caution": "Some of these results are doubtful; see the notes after them.", "values": {"anisotropy_constant_MJ_per_m3": 0.071, "anisotropy_energy_meV_per_magnetic_atom": 0.077, "easy_axis": "[−0.93 1 0]", "hard_axis": "c", "direction_is_clear_of_the_known_error": false, "orbital_moments_μB": {"spins along [−0.93 1 0]": {"Mn": 0.045}, "spins along [1 0.07 0]": {"Mn": 0.042}}}, "structure": {"cell": {"a": 4.205, "b": 14.906, "c": 11.136}, "sites": [["Mn", "4c", 0, 0.4596, 0.25], ["Sc", "4a", 0, 0, 0], ["In", "4c", 0, 0.7565, 0.25], ["Te", "4c", 0, 0.0731, 0.25], ["Te", "8f", 0, 0.365, 0.0474]], "relaxed_in": "r²SCAN+rVV10", "starting_structure": "a calculated one from the Open Quantum Materials Database"}, "ground_state": {"method": "r²SCAN+rVV10", "program": "dft", "energy_above_hull_meV_per_atom": 37, "magnetic_order": "antiferromagnetic"}, "notes_on_the_results": {"notes": ["Spin–orbit coupling is added to the collinear state by second variation. In r²SCAN the spin moments within atomic spheres are Mn ±4.15 μB. Without spin–orbit coupling, and on a rough k-mesh, the gap is about 0.9 eV.", "The easiest direction comes out as [−0.93 1 0]. Spins along [1 0.07 0] cost 0.077 meV per magnetic atom more, and along c, the hardest, 0.685. The barrier between the first two is K = 0.071 MJ/m³. In our tests on insulators semilocal functionals have missed by as much as this K, so which direction is easiest is in some doubt. The order has less symmetry than the crystal, and this is for the domain whose spins are reversed by the shortest step along [1 −1 0] and kept by that along [110].", "In meV per magnetic atom, the energy along [1 0.07 0] less that along [−0.93 1 0] is made of +0.042 from spin–orbit coupling in second variation and +0.035 from the dipolar fields between the atoms (without a sample's shape). Half the change in each element's spin–orbit energy is Mn +0.085, Sc +0.007, In −0.008, Te −0.046. That splits what two elements cause together equally between them, and would add up to the first part if second order were exact.", "Orbital moments are means over a site's atoms, projected on orthogonalised (Löwdin) atomic orbitals, in second variation, and positive where parallel to the atom's spin.", "The dipolar part is summed over the spin density of the run without spin–orbit coupling. It leaves out each atom's field on itself, taking an atom to be all the points that lie nearest to it.", "In its projected form, r²SCAN sees the spin density only along the direction that is being tested, so a tilt of the spins away from that direction has no exchange field.", "The finest k-mesh has 192 points, with a smearing of 0.05 eV. The directions are compared by their free energies at that smearing. The PAW data and the cutoff, of 528 eV, are the defaults of the DFT code."]}, "run_times": {"this_property": ["r²SCAN single point (24 atoms, 24 k-points, spin-polarised): 27 s on 8 vCPUs (Intel Xeon).", "NumPy and SciPy, dipolar sum over the spin density: 20 s on 8 vCPUs (Intel Xeon).", "r²SCAN single point with force-theorem magnetic anisotropy, continued from the converged state, 2 runs (24 atoms, 24 k-points, spin-polarised): 84 s and 4.3 min (192-point k-mesh for the non-self-consistent bands) on 8 vCPUs (Intel Xeon).", "Together these used 52 vCPU-minutes."]}}